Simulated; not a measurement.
{"material": "amorphous Si₆₄B₂₉Al₇ oxynitride with 64% N", "nominal_atomic_percent": {"Al": 2.94, "B": 12.19, "N": 37.1, "O": 20.87, "Si": 26.9}, "how_its_cells_were_made": "The learned potential PET-MAD-S 1.6 cooled 6 melts of about 100 atoms (starting temperature 3800 to 4200 K) at 110 to 120 K/ps, with its pressure corrected to DFT's, to 45% of their starting temperature, and then to 300 K in a few ps. VASP, in r²SCAN+rVV10 without spin, then relaxed each glass's atoms and volume at 0 K. Springs kept the hot anions from pairing. So fast a quench leaves more disorder than a real glass has, and the composition may really crystallise or unmix.", "cell": "Number 2 of 6. One cell's values scatter about the glass's.", "atoms_in_the_cell": {"Al": 3, "B": 12, "N": 37, "O": 21, "Si": 27}, "structure": {"method": "A learned potential's quench, last relaxed in r²SCAN+rVV10 by our DFT code.", "cubic_cell_side_angstrom": 10.557, "positions_angstrom": {"Al": [[6.12, 8.42, 4.65], [6.63, 3.76, 4.53], [5.26, 7.72, 1.87]], "B": [[4.81, 6.12, 4.58], [8.77, 8.23, 5.06], [3.67, 5.04, 1.69], [8.36, 6.76, 1.2], [2.14, 10.04, 4.76], [5.22, 2.7, 1.38], [3.72, 6.64, 0.08], [9.24, 6.44, 3.76], [0.98, 9.97, 8.81], [0.04, 3.52, 6.56], [7.08, 6.09, 3.2], [4.31, 9.91, 3.55]], "N": [[2.28, 4.91, 2.17], [10.53, 5.82, 3.67], [10.02, 4.88, 6.56], [3.21, 2.33, 6.12], [5.22, 9.99, 4.66], [4.69, 9.4, 2.26], [8.32, 6.75, 2.71], [8.79, 6.81, 5.16], [9.62, 9.32, 5.41], [4.86, 4.67, 5.05], [0.69, 3.4, 5.27], [1.22, 0.54, 5.19], [5.85, 0.51, 7.33], [1.85, 8.85, 5.56], [4.14, 3.64, 1.6], [6.56, 2.96, 0.91], [2.51, 9.93, 8.42], [7.75, 5.7, 0.48], [0.1, 10.13, 1.36], [0.87, 8.71, 9.67], [7.6, 2.0, 9.1], [2.86, 2.58, 3.76], [9.23, 2.16, 0.98], [7.81, 0.14, 0.9], [2.72, 7.22, 7.69], [1.29, 2.28, 1.48], [8.96, 8.04, 0.59], [4.97, 0.1, 9.83], [4.25, 6.31, 1.34], [2.79, 2.08, 8.86], [5.67, 2.22, 4.82], [7.3, 4.51, 6.1], [5.27, 3.2, 7.69], [5.22, 5.94, 7.6], [7.05, 4.64, 3.03], [2.86, 0.23, 0.5], [5.86, 6.79, 3.68]], "O": [[2.98, 10.2, 3.72], [7.61, 0.68, 5.43], [0.45, 3.44, 9.8], [4.94, 1.39, 1.71], [2.94, 4.47, 7.58], [5.48, 8.35, 8.43], [3.45, 5.62, 9.76], [7.84, 6.54, 7.75], [0.71, 0.81, 9.67], [10.36, 4.7, 1.34], [6.4, 8.23, 0.68], [6.55, 8.04, 6.23], [1.8, 6.01, 5.52], [3.44, 7.92, 10.24], [0.14, 10.09, 7.68], [7.8, 8.92, 4.14], [0.79, 7.23, 1.44], [7.48, 9.55, 9.18], [0.29, 2.51, 7.47], [9.13, 0.66, 3.32], [3.99, 7.1, 5.11]], "Si": [[4.48, 10.56, 1.02], [1.3, 0.67, 0.82], [1.83, 2.14, 5.09], [7.66, 9.11, 0.2], [6.34, 7.24, 7.59], [5.98, 9.88, 8.64], [3.32, 0.48, 9.39], [4.15, 2.98, 4.82], [0.78, 5.74, 2.13], [2.57, 3.18, 2.22], [8.5, 5.69, 6.5], [3.54, 2.96, 7.62], [5.95, 0.68, 5.54], [7.7, 1.8, 0.18], [10.54, 3.21, 0.78], [1.05, 2.27, 8.88], [0.05, 8.47, 0.6], [3.59, 5.84, 8.16], [2.43, 8.33, 9.01], [7.21, 4.45, 1.35], [5.73, 4.58, 6.75], [0.51, 5.13, 5.15], [9.26, 0.55, 1.7], [6.33, 1.95, 8.14], [2.56, 7.36, 5.97], [8.57, 10.36, 4.54], [0.51, 9.83, 6.15]]}}, "density": {"method": "The volume that VASP's r²SCAN+rVV10 gave after the learned potential's quench.", "known_error": "It was 4% from the measured density (root mean square) in 45 oxide glasses and dense films.", "g_per_cm3": 2.57}, "thermal_conductivity": {"method": "Calculated by the harmonic theory of Allen and Feldman, in r²SCAN+rVV10 without spin, by our plane-wave PAW DFT code. That relaxed the cell's atoms again at its volume, to 0.003 eV/Å, and found its force constants by perturbation theory, at 500 eV and Γ. They were interpolated to 4×4×4 wavevectors, with the long-ranged forces of the Born charges. A mode's diffusivity sums its couplings to the others by the heat flux, and we gave that sum's delta function a Gaussian's standard deviation of 1.9 meV, which is four spacings of the lower half of the modes. The modes have Bose–Einstein statistics, and the structure is frozen at every temperature. Anharmonicity, the long free paths of sound waves, any electrons' heat and a film's interfaces are left out.", "known_error": "It usually reads low, and it failed its check on films. For about 55 bulk oxide glasses at room temperature, it gave a median 0.8 of the measured value, and 0.65 to 1.1 for eight in ten. About a quarter of those were measured as diffusivities, which we multiplied by our own heat capacities. For 19 oxide and nitride films the median was 0.8 too, but that range was 0.5 to 1.6, and it predicted the changes between one laboratory's films no better than assuming none. In–Zn and In–Ga–Zn oxides read 0.45 to 0.75, and no oxide of Hf or Zr could be checked. Other temperatures are nearly unchecked, and the cold values can be much lower still, as Si₃N₄'s was at 100 K.", "cautions": ["Some of these results are doubtful; see the notes after them."], "at_300_k_w_per_m_k": 1.11, "along_x_y_and_z_at_300_k_w_per_m_k": [1.04, 1.29, 1.0], "by_temperature_w_per_m_k": {"100 K": 0.434, "150 K": 0.677, "200 K": 0.863, "250 K": 1.0, "300 K": 1.11, "400 K": 1.26, "500 K": 1.36, "600 K": 1.42}, "notes_on_the_results": {"cautions": ["In this cell, halving or doubling the Gaussian changes the value at 100 K by 10%."]}}, "dielectric_response": {"method": "Perturbation theory in r²SCAN+rVV10 by our DFT code, on a shifted 2×2×2 mesh, with the ions' part from the harmonic modes at Γ. One soft mode can dominate that part in a cell.", "known_error": "These weren't themselves checked against measurements. In 356 oxide cells both constants were a median 2% above those of a method in VASP, whose static constant erred by about 25% against measured oxides. That one was 1.6 to 1.8 times too high for five of nine films with much La or Zr, and only 0.4 to 0.6 of the four highest measured constants, those of Nb₂O₅, SrTa₂O₆, LaLuO₃ and a bismuth borate.", "electronic_dielectric_constant": 3.22, "static_dielectric_constant": 6.07, "mean_born_charges_e": {"Al": 2.65, "B": 2.11, "N": -2.19, "O": -1.86, "Si": 3.21}}, "run_times": ["r²SCAN+rVV10 relaxation, perturbation theory with a field and Allen–Feldman sums in our DFT code (100 atoms): 339 s on 16 vCPUs (AMD EPYC)."]}